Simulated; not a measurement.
{"property": "core-level binding energies and their shifts (XPS)", "surface": "bare InP(110)", "species": "RuO4 (ruthenium tetroxide), after a reaction on the surface. It is split into O3Ru (bonded to the surface's In and P) and O (bonded to the surface's In and P). Within the adsorbate 1 Ru–O bond opened. Within the slab 2 In–P bonds opened.", "structure_from": "r²SCAN+rVV10 in our DFT code relaxed it, after a search with a learned potential. That search was for the whole adsorbate and met this product on the way, so other products may lie lower, and the barrier to it wasn't calculated. In that functional it lies at -4.48 eV from the clean slab and the free adsorbate.", "series": ["Core levels of the products of the adsorption of compounds of Ru on bare InP(110), changing the ligands", "Core levels of the products of the adsorption of RuO4 on the bare (110) faces of zinc-blende semiconductors, changing the compound"], "slab": "The slab was cut from the bulk crystal, with 5 atomic layers and a bare, relaxed back. The lowest 2 are held. Here its cell has 30 In, 30 P, Ru and 4 O in all, on 1.47 nm², which makes 0.68 of the added species per nm².", "definition": "A binding energy is the energy that takes one electron out of that atom's core shell, with the other electrons relaxed and the nuclei held, as in the main line of an X-ray photoelectron spectrum (XPS). It counts from the clean face's vacuum level, with the substrate's own lines held where they are on the clean face, as spectra are aligned in practice. A measured spectrum counts from the sample's Fermi level, and so lies several eV lower, so it's the distances between the lines here, the substrate's included, that compare with one. A shift is this line less the other, so that a positive one is a higher binding energy. Its initial-state part is the change in the depth of the shell's Kohn–Sham level without a hole, and its final-state part is the rest, which is negative where the hole is better screened. Satellites, multiplets and vibrations are left out.", "method": "Plane-wave PAW DFT in VASP 6.6.1, in r²SCAN, HSE06 and PBEsol, all on that one structure, with a cutoff of 450 eV, real-space projectors, Gaussian smearing of 0.05 eV, a shifted 2×2 mesh, and the Coulomb kernel cut off across the vacuum. The PAW files are In_d, P_GW, Ru and O. Each energy is the difference of two self-consistent total energies, with and without the hole (ΔSCF). The hole is spherical and has no spin, and the rest of the core is frozen. The runs have no spin. The electron leaves the slab. Our own classical correction turns the thin slab, with a hole in every cell, into a thick solid with one hole. It treats the hole as a charge in a layered dielectric (after Komsa and Pasquarello, Phys. Rev. Lett. 110, 095505, 2013), whose permittivity is the slab's own answer to a field in r²SCAN. With a hole the bands' fillings are held, with few or no empty bands, so VASP's warnings of too few bands and of their order are expected. The energy is minimised until a step gains under 3 meV, or for at most 16 steps (twice, if those still gain over 30), in PBEsol from the ground state's orbitals, and then in each other functional from the last one's. That aims at the state which grows out of the ground state, though where the hole pulls an empty level down, electrons can drift into it. HSE06 took one point of that mesh, plus r²SCAN's change from there to the whole mesh. Charges are Bader's, from critic2, and count the hole's own. They're only a rough guide to a shift, since a hole makes its atom's basin swell, and the border between two atoms of one element moves easily. So a species' gain of Bader electrons overstates what the hole draws from the slab, most of all where its atom is bonded to the surface. A bond here is a distance within about 0.4 Å of the sum of two covalent radii.", "scale": "The calculation gives only differences, so each functional is made to match one measured line of each element, which no shift depends on: Ru 3d5/2 at 280 eV from the Fermi level in ruthenium (as given by the X-Ray Data Booklet), with HSE06 made to match r²SCAN on RuCp2 gas instead; O 1s at 539.9 eV in H2O gas (as given by Ozaki et al., 2016); P 2p3/2 at 137.04 eV in PH3 gas (our estimate from the 136.87 eV of Perry et al., 1974, on a later calibration); In 3d5/2 at 443.9 eV from the Fermi level in indium (as given by the X-Ray Data Booklet), with HSE06 made to match r²SCAN on InMe3 gas instead. ", "known_errors": "Our lab check was on bare and ended faces of Si, Ge, diamond and SiC, small organic molecules on Si and Ge, and bare III–V faces. r²SCAN missed 31 measured shifts between two lines of one element in one sample by 0.12 eV on average, or 25% of their mean size (HSE06 by 0.12 eV and PBEsol by 0.14 eV), and by 0.6 at most, and had the right sign in 24 of the 25 of 0.2 eV or more. It missed 6 distances between lines of unlike elements by 0.17 eV on average, or 0.06% (HSE06 by 0.16 eV and PBEsol by 0.24 eV), and by 0.3 at most. In a change of those from one species or surface to another it missed by 0.23 eV, or 25% of the changes' mean size. That met our own marks. It had no case like this one, with such a species on this sort of substrate, so these values' errors may be larger. A transition metal's own line in a compound is less sure: r²SCAN missed 6 measured shifts of Ti, Cr, Fe and Co between gases by 0.45 eV on average, or 18% (HSE06 by 0.30 eV). The scale of Ru and In is set in a metallic crystal, and carries over to other materials less well. On such scales r²SCAN's binding energies of gases were off from measurements by -0.1 to +0.1 eV for Sn, -1.2 to -0.3 eV for Ti, -1.1 to -0.3 eV for Cr, +0.3 to +0.4 eV for Fe and +0.2 to +0.9 eV for Co (at most 0.3%), and no other element was tested. A distance between such a line and another element's has that error too, and shifts between like compounds should be surer. On the molecules by which we chose the PAW files, r²SCAN's shifts differed on average from those of all-electron PySCF, whose whole core relaxes, by 0.34 eV for Ru (5%; 3 molecules; 0.07 eV in the final-state part alone), 0.03 eV for O (2%; 8 molecules; 0.05 eV in the final-state part alone), 0.25 eV for P (7%; 6 molecules; 0.10 eV in the final-state part alone) and 0.04 eV for In (2%; 3 molecules; 0.08 eV in the final-state part alone). In tests on a few insulators and semiconductors, a line moved by 0.03 eV on average and 0.16 at most with the holes twice as far apart, at the same coverage (21 holes, in PBEsol); by 0.03 eV on average and 0.10 at most with a thicker slab (9 holes, in PBEsol); by 0.01 eV on average and 0.08 at most with a finer k-mesh (15 holes, in PBEsol); by 0.03 eV on average and 0.13 at most with a cutoff of 600 eV and exact projectors (9 holes, in r²SCAN). Between our thin slabs of one compound, the distance of the substrate's own lines from each other varies by up to about 0.4 eV (0.7 in SrTiO₃). No shift of a surface species from a free molecule was checked against measurements, and such a one also has the error of the face's vacuum level. The lines are for this coverage, and include the field of the species in the other cells. In three PBEsol tests outside metals, a quarter of the coverage moved a line by 0.14 to 0.37 eV, or 14 to 27% of the species' change to the vacuum level. A line also depends on its structure: bonds 0.02 Å shorter moved one molecule's Hf 4f by 0.22 eV.", "substrate": {"about": "Its own lines are of a hole on one atom near the clean slab's middle, which is only 4 Å under its outermost atoms, moved by their initial-state shifts to the mean of that element's atoms there.", "binding_energy_eV": {"In 3d5/2": {"r²SCAN": 449.21, "HSE06": 449.18, "PBEsol": 449.12}, "P 2p3/2": {"r²SCAN": 133.32, "HSE06": 133.34, "PBEsol": 133.51}}, "electronic_permittivity_in_the_slab's_middle_in_r²SCAN": 10.2, "change_of_the_vacuum_level_from_the_clean_face's_in_r²SCAN_eV": 0.4}, "lines": [{"line": "Ru 3d5/2", "atom": "Ru1", "which_is": "Ru in O3Ru, bonded to 3 O, and to In of the surface", "atoms_like_it_with_itself": 1, "bond_lengths_ang": {"O": [1.71, 2.0, 2.06], "surface In": [2.81]}, "height_over_the_clean_face's_outermost_heavy_atom_ang": 0.8, "doubt": "Its energy was slow to settle, probably as electrons drifted into a level that the hole pulls down. So every functional's value may include some or all of that transfer, and a measured line may be split, or lie higher. ", "binding_energy_eV": {"r²SCAN": 286.14, "HSE06": 286.26, "PBEsol": 285.77}, "shifts": [{"from": "free RuO4's Ru bonded to 4 O", "eV": {"r²SCAN": -9.51, "HSE06": -9.95, "PBEsol": -9.07}, "initial-state_part_in_r²SCAN_eV": -6.27, "final-state_part_in_r²SCAN_eV": -3.24}], "in_r²SCAN": {"bader_charge_without_and_with_the_hole_e": [0.92, 0.75], "species'_gain_of_bader_electrons_with_the_hole": 0.8, "correction_for_the_hole's_images_already_included_eV": 1.99}}, {"line": "O 1s", "atom": "O2", "which_is": "O in O3Ru, bonded to Ru, and to P and In of the surface", "atoms_like_it_with_itself": 1, "bond_lengths_ang": {"Ru": [2.06], "surface P": [1.62], "surface In": [2.22]}, "height_over_the_clean_face's_outermost_heavy_atom_ang": -0.6, "binding_energy_eV": {"r²SCAN": 536.57, "HSE06": 536.46, "PBEsol": 536.63}, "shifts": [{"from": "free RuO4's O bonded to Ru", "eV": {"r²SCAN": -2.74, "HSE06": -2.92, "PBEsol": -2.79}, "initial-state_part_in_r²SCAN_eV": -1.12, "final-state_part_in_r²SCAN_eV": -1.62}], "in_r²SCAN": {"bader_charge_without_and_with_the_hole_e": [-1.38, -0.87], "species'_gain_of_bader_electrons_with_the_hole": 0.42, "correction_for_the_hole's_images_already_included_eV": 2.0}}, {"line": "O 1s", "atom": "O3", "which_is": "O, bonded to P and In of the surface", "atoms_like_it_with_itself": 1, "bond_lengths_ang": {"surface P": [1.52], "surface In": [2.12]}, "height_over_the_clean_face's_outermost_heavy_atom_ang": 0.6, "binding_energy_eV": {"r²SCAN": 536.24, "HSE06": 536.12, "PBEsol": 536.27}, "shifts": [{"from": "free RuO4's O bonded to Ru", "eV": {"r²SCAN": -3.07, "HSE06": -3.26, "PBEsol": -3.15}, "initial-state_part_in_r²SCAN_eV": -1.94, "final-state_part_in_r²SCAN_eV": -1.13}], "in_r²SCAN": {"bader_charge_without_and_with_the_hole_e": [-1.45, -0.86], "species'_gain_of_bader_electrons_with_the_hole": 0.37, "correction_for_the_hole's_images_already_included_eV": 2.06}}, {"line": "O 1s", "atom": "O4", "which_is": "O in O3Ru, bonded to Ru, and to In of the surface", "atoms_like_it_with_itself": 1, "bond_lengths_ang": {"Ru": [1.71], "surface In": [2.29]}, "height_over_the_clean_face's_outermost_heavy_atom_ang": 1.3, "doubt": "Its energy was slow to settle, probably as electrons drifted into a level that the hole pulls down. So every functional's value may include some or all of that transfer, and a measured line may be split, or lie higher. ", "binding_energy_eV": {"r²SCAN": 535.07, "HSE06": 534.84, "PBEsol": 535.29}, "shifts": [{"from": "free RuO4's O bonded to Ru", "eV": {"r²SCAN": -4.25, "HSE06": -4.54, "PBEsol": -4.12}, "initial-state_part_in_r²SCAN_eV": -1.52, "final-state_part_in_r²SCAN_eV": -2.73}], "in_r²SCAN": {"bader_charge_without_and_with_the_hole_e": [-0.81, -0.58], "species'_gain_of_bader_electrons_with_the_hole": 0.62, "correction_for_the_hole's_images_already_included_eV": 2.07}}, {"line": "O 1s", "atom": "O5", "which_is": "O in O3Ru, bonded to Ru, and to P of the surface", "atoms_like_it_with_itself": 1, "bond_lengths_ang": {"Ru": [2.0], "surface P": [1.56]}, "height_over_the_clean_face's_outermost_heavy_atom_ang": 1.7, "binding_energy_eV": {"r²SCAN": 536.1, "HSE06": 535.98, "PBEsol": 536.22}, "shifts": [{"from": "free RuO4's O bonded to Ru", "eV": {"r²SCAN": -3.21, "HSE06": -3.4, "PBEsol": -3.2}, "initial-state_part_in_r²SCAN_eV": -1.78, "final-state_part_in_r²SCAN_eV": -1.43}], "in_r²SCAN": {"bader_charge_without_and_with_the_hole_e": [-1.28, -0.79], "species'_gain_of_bader_electrons_with_the_hole": 0.48, "correction_for_the_hole's_images_already_included_eV": 2.15}}, {"line": "P 2p3/2", "atom": "P6", "which_is": "surface P bonded to In, and to 3 O of the species", "atoms_like_it_with_itself": 1, "bond_lengths_ang": {"In": [2.56], "species O": [1.52, 1.56, 1.62]}, "height_over_the_clean_face's_outermost_heavy_atom_ang": 0.5, "binding_energy_eV": {"r²SCAN": 137.32, "HSE06": 137.35, "PBEsol": 137.11}, "shifts": [{"from": "the substrate's own line", "eV": {"r²SCAN": 4.0, "HSE06": 4.01, "PBEsol": 3.6}, "initial-state_part_in_r²SCAN_eV": 2.7, "final-state_part_in_r²SCAN_eV": 1.3}], "in_r²SCAN": {"bader_charge_without_and_with_the_hole_e": [2.54, 2.33], "correction_for_the_hole's_images_already_included_eV": 2.05}}, {"line": "In 3d5/2", "atom": "In7", "which_is": "surface In bonded to 3 P, and to O of the species", "atoms_like_it_with_itself": 1, "bond_lengths_ang": {"P": [2.51, 2.54, 2.6], "species O": [2.29]}, "height_over_the_clean_face's_outermost_heavy_atom_ang": -0.3, "binding_energy_eV": {"r²SCAN": 449.09, "HSE06": 449.04, "PBEsol": 449.02}, "shifts": [{"from": "the substrate's own line", "eV": {"r²SCAN": -0.12, "HSE06": -0.14, "PBEsol": -0.1}, "initial-state_part_in_r²SCAN_eV": -0.34, "final-state_part_in_r²SCAN_eV": 0.22}], "in_r²SCAN": {"bader_charge_without_and_with_the_hole_e": [1.02, 1.19], "correction_for_the_hole's_images_already_included_eV": 1.97}}, {"line": "In 3d5/2", "atom": "In8", "which_is": "surface In bonded to 3 P, and to O of the species", "atoms_like_it_with_itself": 1, "bond_lengths_ang": {"P": [2.49, 2.51, 2.52], "species O": [2.22]}, "height_over_the_clean_face's_outermost_heavy_atom_ang": -2.6, "binding_energy_eV": {"r²SCAN": 449.46, "HSE06": 449.43, "PBEsol": 449.31}, "shifts": [{"from": "the substrate's own line", "eV": {"r²SCAN": 0.25, "HSE06": 0.25, "PBEsol": 0.19}, "initial-state_part_in_r²SCAN_eV": 0.07, "final-state_part_in_r²SCAN_eV": 0.18}], "in_r²SCAN": {"bader_charge_without_and_with_the_hole_e": [1.06, 1.23], "correction_for_the_hole's_images_already_included_eV": 1.9}}, {"line": "In 3d5/2", "atom": "In9", "which_is": "surface In bonded to 2 P, and to O of the species", "atoms_like_it_with_itself": 1, "bond_lengths_ang": {"P": [2.43, 2.46], "species O": [2.12]}, "height_over_the_clean_face's_outermost_heavy_atom_ang": -0.6, "binding_energy_eV": {"r²SCAN": 450.05, "HSE06": 450.05, "PBEsol": 449.88}, "shifts": [{"from": "the substrate's own line", "eV": {"r²SCAN": 0.84, "HSE06": 0.87, "PBEsol": 0.76}, "initial-state_part_in_r²SCAN_eV": 0.52, "final-state_part_in_r²SCAN_eV": 0.32}], "in_r²SCAN": {"bader_charge_without_and_with_the_hole_e": [1.07, 1.23], "correction_for_the_hole's_images_already_included_eV": 1.93}}, {"line": "In 3d5/2", "atom": "In10", "which_is": "surface In bonded to 3 P, and to Ru of the species", "atoms_like_it_with_itself": 1, "bond_lengths_ang": {"P": [2.57, 2.6, 2.65], "species Ru": [2.81]}, "height_over_the_clean_face's_outermost_heavy_atom_ang": -0.2, "binding_energy_eV": {"r²SCAN": 448.74, "HSE06": 448.77, "PBEsol": 448.68}, "shifts": [{"from": "the substrate's own line", "eV": {"r²SCAN": -0.48, "HSE06": -0.41, "PBEsol": -0.44}, "initial-state_part_in_r²SCAN_eV": -0.57, "final-state_part_in_r²SCAN_eV": 0.09}], "in_r²SCAN": {"bader_charge_without_and_with_the_hole_e": [0.79, 0.88], "correction_for_the_hole's_images_already_included_eV": 1.99}}], "agreement_of_the_functionals": {"shifts_whose_sign_they_agree_on": 10, "shifts_whose_sign_they_disagree_on": 0, "their_mean_span": "0.25 eV, or 9% of the shifts' mean size"}, "clean_face's_top_atoms'_binding_energies_in_r²SCAN_eV": ["P bonded to 3 In, 0.0 Å deep: 133.15", "In bonded to 3 P, 0.7 Å deep: 449.51"], "structure": {"about": "In Å, with z along the outward normal. The atoms with lines are numbered, and the rest of the species and the slab's nearest atoms follow.", "cell_ang": [[12.486, 0.0, 0.0], [0.0, 11.772, 0.0], [0.0, 0.0, 21.0]], "atoms": ["Ru1 0.00 0.00 0.00", "O2 0.01 -1.50 -1.41", "O3 0.71 -3.66 -0.22", "O4 1.33 0.95 0.51", "O5 -0.64 -1.70 0.84", "P6 -0.43 -2.66 -0.37", "In7 2.00 2.34 -1.18", "In8 -0.05 -0.69 -3.48", "In9 2.45 -3.84 -1.42", "In10 -1.82 1.89 -1.00", "P 4.12 -2.18 -0.80", "P 2.05 -5.48 -3.21", "P -2.19 0.56 -3.21", "P 2.06 0.61 -3.12", "P -0.05 3.74 -0.81", "P -0.03 -2.49 -5.25", "P 4.18 3.60 -0.78", "In -2.54 -3.68 -1.39", "P -4.00 3.39 -0.75"]}, "run_times": ["the ground state of a slab in VASP, in PBEsol and then r²SCAN, with its answer to a field (65 atoms): 815 s on 16 vCPUs (Intel Xeon).", "the ground state of a slab in VASP, in PBEsol and then r²SCAN and then HSE06 (65 atoms): 1,591 s on 16 vCPUs (Intel Xeon).", "a core hole of a slab in VASP, in PBEsol and then r²SCAN, 10 runs (65 atoms): 398 to 782 s each on 16 vCPUs (AMD EPYC, Intel Xeon).", "a core hole of a slab in VASP, in PBEsol and then r²SCAN and then HSE06, 10 runs (65 atoms): 926 to 2,034 s each on 16 vCPUs (AMD EPYC, Intel Xeon)."]}